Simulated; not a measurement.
{"property": "XPS core-level shifts at a defect", "host": "4H-SiC", "formula": "SiC", "space_group": "P6_3mc", "defect": "an interstitial F", "symbol": "F_i(-1)", "charge": -1, "series": ["Core-level shifts of F in 4H-SiC", "Core-level shifts of the host's atoms around an interstitial guest in 4H-SiC"], "method": "Every value is calculated by DFT, and not measured, in the plane-wave PAW program VASP 6.6.1. The cell has 160 sites, on a lattice from r²SCAN in our DFT code, with one mean-value k-point, a cutoff of 410 eV and the PAW files C, F and Si_GW. The start is the lowest state of this charge in an earlier search of many sites, shapes and spins, in r²SCAN and HSE06. Its relaxation is in the meta-GGA r²SCAN, as a closed shell. That state's bonds, charges and core levels are used to choose at most three atoms, within 5.5 Å of the defect. On that structure, r²SCAN, the screened hybrid HSE06 and the GGA PBEsol give each one's binding energy as the difference of two total energies (ΔSCF), without and with a whole core hole. Its electron leaves the cell, the valence electrons relax, and the atoms and the other core electrons are held. The hole has no spin, and there is no spin–orbit coupling. Such an energy holds a constant of the PAW file, so only its shift is given, from a reference in the same supercell. Our own code aligns each cell with the perfect one by its far atoms' core levels, and takes out the potential of a charged defect's images, as Kumagai and Oba's point charges (Phys. Rev. B 89, 195205) in the crystal's calculated static permittivity. Bader charges are from critic2, with the smooth valence density summed in the whole density's basins, so they can differ from all-electron ones. The warm-ups start from neutral atoms' density, which in a charged cell draws a harmless warning from VASP's mixer (BRMIX).", "definitions": "A positive shift is to a higher binding energy. It's that between two peaks of one sample, with one Fermi level, in the limit of few defects. A defect that moves the Fermi level also moves all the peaks together, which isn't counted. A charged defect's own potential is counted, with no screening by free carriers or by a nearby defect of the other sign. The initial-state part is from the Kohn–Sham core level in the ground state, and the screening part is the rest, which is negative where the electrons screen the hole better than at the reference. The final state is the one that an SCF with a closed shell reached, and there are no satellites, widths or intensities. Few atoms lie beside a dilute defect, so a shift doesn't show that its peak could be seen. A small v is a vacancy.", "lab_check": "This method missed its lab check, whose mark was a mean miss of 25%. On 36 shifts of a host's atom with one or two known bonds changed, r²SCAN's mean miss was 0.63 eV, or 56% of the measured shifts' mean size (59% in HSE06 and 52% in PBEsol). Of the 34 that were measured at 0.3 eV or more, it gave 33 the right sign and 1 almost no shift, but it gave the smaller shift of Si–H in silicon the wrong sign. All are lines of O, C, Si, Ge or As, so no metal's line was checked, and none was measured at a lone defect in a bulk crystal. They are of the same bond at a surface, at an interface or in a film, where its strain, screening and charge differ. Our shift was too large in 13 of the 14 where our defect was charged (mostly O–H), and too small in 15 of the 22 where it was neutral. On 6 shifts between two forms of a guest, mostly in heavily doped or implanted samples, r²SCAN's mean miss was 2.55 eV (89%), with every sign right. Most of that miss is from two shifts in SiO₂ between forms of opposite charge, which it made about 2.5 times too large.", "known_error": "In our tests in r²SCAN, a cell about twice as large moved 35 shifts at 16 charged defects by a mean 0.02 eV (1.5% of their mean size) and at most 0.08, and 12 shifts at 6 neutral ones by a mean 0.04 eV (6%) and at most 0.15, at a deep defect in silicon. A cutoff of 600 eV with harder PAW files for the light elements moved 20 shifts by a mean 0.01 eV (0.7%). Like atoms' core levels in the perfect cells differ by up to 0.04 eV, and mostly by under 0.01, so a shift of under 0.1 eV means little. Searching 61 defects again, with three times the random moves, found a lower state at 7 of their 183 stable charges (4%).", "notes": ["In our tests on a few gas molecules, the frozen core of this PAW file for Si made Si 2p shifts about 10% larger than all-electron ΔSCF's in PySCF with bonds to F or Cl, and about 20% with bonds to O."], "lines": [{"line": "F 1s", "atom": "F1", "which": "the defect's own F", "neighbours_in_r²SCAN": "3 Si at 1.87 Å and 6 C at 2.26 to 2.29 Å", "Bader_charge_in_r²SCAN_e": -0.98, "against": "the line of F_C(+1) in the same crystal", "shift_eV": {"r²SCAN": -2.73, "HSE06": -2.78, "PBEsol": -2.53}, "agreement_between_methods": "The three methods agree on the sign. They span 0.25 eV, or 9% of their mean size.", "parts_in_r²SCAN_eV": {"initial_state": -2.83, "screening": 0.1}, "alignment_and_images_included_in_r²SCAN_eV": -0.62, "reference_sites_in_r²SCAN": [{"neighbours": "2 Si at 1.79 to 1.80 Å", "Bader_charge_e": -0.99}]}, {"line": "Si 2p", "atom": "Si4", "which": "the Si whose bonds the defect changes most, or one of several such, which is on or near a site of its own, 1.9 Å from the nearest part of the defect", "neighbours_in_r²SCAN": "1 F at 1.87 Å and 4 C at 1.91 to 1.94 Å", "Bader_charge_in_r²SCAN_e": 2.75, "against": "the line of Si on the same kind of site in the perfect crystal", "shift_eV": {"r²SCAN": -0.25, "HSE06": -0.26, "PBEsol": -0.26}, "shift_from_the_mean_line_of_all_its_sites_eV": {"r²SCAN": -0.23, "HSE06": -0.24, "PBEsol": -0.24}, "agreement_between_methods": "The three methods agree on the sign. They span 0.01 eV, or 4% of their mean size.", "parts_in_r²SCAN_eV": {"initial_state": -0.2, "screening": -0.05}, "alignment_and_images_included_in_r²SCAN_eV": -0.28, "reference_sites_in_r²SCAN": [{"share": 0.5, "neighbours": "4 C at 1.88 to 1.89 Å", "Bader_charge_e": 2.74, "shift_from_the_mean_eV": -0.02}, {"is_this_atom's": true, "share": 0.5, "neighbours": "4 C at 1.89 to 1.90 Å", "Bader_charge_e": 2.73, "shift_from_the_mean_eV": 0.02}]}, {"line": "C 1s", "atom": "C9", "which": "of the C at and around the defect, the one with the largest initial-state shift, which is on or near a site of its own, 2.3 Å from the nearest part of the defect", "neighbours_in_r²SCAN": "4 Si at 1.84 to 1.94 Å and 1 F at 2.29 Å", "Bader_charge_in_r²SCAN_e": -2.7, "against": "the line of C on the same kind of site in the perfect crystal", "shift_eV": {"r²SCAN": -0.82, "HSE06": -0.82, "PBEsol": -0.78}, "shift_from_the_mean_line_of_all_its_sites_eV": {"r²SCAN": -0.79, "HSE06": -0.79, "PBEsol": -0.75}, "agreement_between_methods": "The three methods agree on the sign. They span 0.04 eV, or 5% of their mean size.", "parts_in_r²SCAN_eV": {"initial_state": -0.82, "screening": 0.0}, "alignment_and_images_included_in_r²SCAN_eV": -0.28, "reference_sites_in_r²SCAN": [{"share": 0.5, "neighbours": "4 Si at 1.88 to 1.90 Å", "Bader_charge_e": -2.73, "shift_from_the_mean_eV": -0.03}, {"is_this_atom's": true, "share": 0.5, "neighbours": "4 Si at 1.89 Å", "Bader_charge_e": -2.73, "shift_from_the_mean_eV": 0.03}]}], "structure_in_r²SCAN": {"shape": "One F lies between the sites, with 3 Si at 1.87 Å and 6 C at 2.26 to 2.29 Å.", "largest_force_eV_per_Å": 0.04, "triplet_above_the_closed_shell_at_this_structure_and_k_point_eV": 3.01, "nearest_and_most_shifted_atoms": {"columns": "atom, x, y and z (Å from the defect's middle), Bader charge (e), and initial-state shift (eV; C 1s, F 1s and Si 2p) from its own site in the perfect crystal, or for one of the defect's own atoms from its reference", "rows": ["F1 0.000 0.000 0.000 -0.98 -2.83", "Si2 -1.519 0.875 -0.637 +2.75 -0.20", "Si3 1.520 0.876 -0.635 +2.75 -0.19", "Si4 0.001 -1.755 -0.635 +2.75 -0.20", "C5 -1.602 0.923 1.303 -2.67 -0.55", "C6 0.000 -1.850 1.304 -2.67 -0.55", "C7 1.604 0.925 1.304 -2.66 -0.54", "C8 0.001 1.861 -1.330 -2.69 -0.81", "C9 1.614 -0.933 -1.329 -2.70 -0.82", "C10 -1.612 -0.933 -1.333 -2.69 -0.81", "Si11 0.001 1.782 1.889 +2.71 -0.33", "Si12 -1.543 -0.893 1.888 +2.71 -0.33", "Si13 1.546 -0.892 1.889 +2.71 -0.33", "Si14 0.001 3.572 -0.656 +2.74 -0.49", "Si15 3.097 -1.788 -0.655 +2.74 -0.48", "Si16 -3.095 -1.789 -0.658 +2.74 -0.48", "Si17 -3.104 1.790 1.905 +2.75 -0.54", "Si18 0.001 -3.585 1.906 +2.75 -0.55"]}, "references": {"F_C(+1)": "One F lies 0.86 Å from a 4-fold site of C, with 2 Si at 1.79 to 1.80 Å. The site of C that holds F is of kind 2 of 2, which has 4 Si at 1.89 Å in the perfect crystal."}, "primitive_cell_Å": ["3.0779 0.0000 0.0000", "-1.5390 2.6655 0.0000", "0.0000 0.0000 10.0772"], "supercell_matrix": [[0, 4, 0], [2, -1, -1], [-5, -2, 0]], "nearest_image_Å": 12.3}, "run_times": ["r²SCAN relaxation in VASP, with core levels and a triplet's single point, 2 runs (160 to 161 atoms): 595 to 634 s each on 16 vCPUs (AMD EPYC).", "r²SCAN relaxation of the perfect cell in VASP, with core levels and Bader charges (160 atoms): 369 s on 16 vCPUs (AMD EPYC).", "r²SCAN single point in VASP, and its Bader charges in critic2, 3 runs (160 to 161 atoms): 179 to 282 s each on 16 vCPUs (AMD EPYC).", "r²SCAN single points without a core hole and with each, in VASP, from a semilocal warm-up, 4 runs (160 to 161 atoms): 379 to 752 s each on 16 vCPUs (AMD EPYC, Intel Xeon).", "HSE06 single point without a core hole, in VASP, from a semilocal warm-up, 3 runs (160 to 161 atoms): 336 to 651 s each on 16 vCPUs (AMD EPYC, Intel Xeon).", "HSE06 single point with a core hole, in VASP, from a semilocal warm-up, 8 runs (160 to 161 atoms): 371 to 755 s each on 16 vCPUs (AMD EPYC, Intel Xeon).", "PBEsol single points without a core hole and with each, in VASP, from a semilocal warm-up, 4 runs (160 to 161 atoms): 191 to 797 s each on 16 vCPUs (AMD EPYC).", "PBEsol single point without a core hole, in VASP, from a semilocal warm-up (160 atoms): 72 s on 16 vCPUs (AMD EPYC)."]}